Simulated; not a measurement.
{"formula": "ScRuPdSn", "space_group": "F-43m", "property": "a calculation that gave no result", "of": {"calculation": "the spins' linear response", "settings": {"transition": "Curie", "functional": "r2SCAN"}}, "method": {"name": "the spins' linear response, for the crystal as relaxed in r²SCAN", "program": "dft"}, "caution": "The crystal's structure or ground state is in some doubt; see the notes after the results.", "structure": {"cell": {"a": 6.451}, "sites": [["Sc", "4a", 0, 0, 0], ["Ru", "4c", 0.25, 0.25, 0.25], ["Pd", "4d", 0.75, 0.75, 0.75], ["Sn", "4b", 0.5, 0.5, 0.5]], "relaxed_in": "r²SCAN", "starting_structure": "a calculated one from the Open Quantum Materials Database"}, "ground_state": {"method": "r²SCAN", "program": "dft", "energy_above_hull_meV_per_atom": 57, "magnetic_order": "ferromagnetic", "kind_of_order_is_decided_in_this_method": false}, "notes_on_the_results": {"notes": ["The calculation in r²SCAN gave no ordering temperature. The response couldn't be completed, as happens where a moment dies on the finer mesh or the state is unstable, so there are no values.", "The remaining notes are on the crystal's structure and ground state.", "The magnetic order is undecided, since the lowest states are too close to rank with confidence. DFT often gives a metal weak moments that the real one lacks, so this one's may not be real."]}, "run_times": {"this_calculation": ["r²SCAN single point (4 atoms, 6×6×6 k-mesh, spin-polarised, light settings): 5 s on 4 vCPUs (AMD EPYC).", "r²SCAN single point with exchange couplings, stopped by an error (4 atoms, 11×11×11 k-mesh, spin-polarised): 12 s on 16 vCPUs (AMD EPYC).", "Together these used 3.5 vCPU-minutes."]}}